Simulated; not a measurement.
{"formula": "Sr2ZnSnS5", "space_group": "Cmc2_1", "property": "second-order optical susceptibility", "method": {"name": "r²SCAN perturbation theory to third order, for the electrons at low frequency with the ions held", "program": "The DFT code, with our own scripts for the figures over directions", "known_error": "In our tests on CdTe, ZnGeP₂, GaAs and ZnO, whose gaps in r²SCAN are under 1.5 eV, the largest entries were 1.2, 1.2, 1.35 and 3.2 times those measured with infrared light (ZnO's by Zu et al., arXiv:2304.14532), and a smaller entry was far rougher."}, "notes": ["The response has local fields but no excitons, and keeps r²SCAN's own gap, which is about 1.0 eV on its k-mesh, though a mesh can miss the band edges.", "d is half of χ⁽²⁾, in Voigt's notation with x, y and z along a, b and c. Symmetry, and Kleinman's at low frequency, gives the entries that aren't listed, and all change sign in the inverted crystal.", "A powder's d is Kurtz and Perry's root mean square over orientations, which ignores phase matching. The largest d is a size, without its sign.", "Where a cation has a lone pair, as Pb, Bi and Sn can, r²SCAN can greatly overstate the polar distortion, as it did in PbTiO₃ and Sn₂P₂S₆.", "The values leave out spin–orbit coupling."], "values": {"powder_d_pm_per_V": 9.69, "largest_d_with_pump_and_harmonic_polarised_alike_pm_per_V": 15.5, "light_polarised_for_that_d": "at θ = 39° from z and φ = 0° from x", "d_pm_per_V": {"d33": -13.5, "d31": -9.96, "d32": 7.83}, "refractive_indices_for_light_polarised": {"along a": 2.487, "along b": 2.397, "along c": 2.389}, "miller_ratio_pm_per_V": 0.083}, "structure": {"cell": {"a": 3.918, "b": 17.262, "c": 12.41}, "sites": [["Sr", "4a", 0, 0.1022, 0], ["Sr", "4a", 0, 0.1266, 0.3679], ["Zn", "4a", 0, 0.4403, 0.2404], ["Sn", "4a", 0, 0.215, 0.6543], ["S", "4a", 0, 0.0655, 0.6369], ["S", "4a", 0, 0.278, 0.0125], ["S", "4a", 0, 0.3017, 0.2956], ["S", "4a", 0, 0.3582, 0.6772], ["S", "4a", 0, 0.4983, 0.9002]], "relaxed_in": "r²SCAN", "starting_structure": "a calculated one from the Alexandria database"}, "ground_state": {"method": "r²SCAN", "program": "dft", "energy_above_hull_meV_per_atom": 44, "magnetic_order": "none"}, "notes_on_the_results": {"notes": ["Miller's ratio is the powder's d over the cube of the mean linear susceptibility. The run bounds its own numerical error at 0.02 pm/V in an entry of d.", "The remaining notes are on the crystal's structure and ground state.", "At its size, the gap in r²SCAN is typically 20 to 40% too narrow, by our tests, and can be under half the real one."]}, "run_times": {"this_property": ["r²SCAN DFPT Raman tensors and χ⁽²⁾ with their ground state (18 atoms, 24 k-points, 192-point k-mesh for the density and further k-points of its own for the field's response): 11 min on 16 vCPUs (Intel Xeon)."]}}